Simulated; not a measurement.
{"formula": "BaCeO3", "space_group": "Pm-3m", "property": "lattice thermal conductivity", "of": {"temperature_K": 300}, "method": {"name": "harmonic phonons by finite displacements in r²SCAN", "program": "Our DFT code for the forces and phonopy 4.13 for the interpolation, with our own scripts for the force constants and sums", "known_error": "In our tests of r²SCAN, 11 of 136 crystals with a measured structure had an imaginary mode, and in 7 crystals whose lowest mode was at 20i to 73i cm⁻¹, VASP's lay within 9 cm⁻¹ of it."}, "notes": ["The remaining notes are on the crystal's structure and ground state.", "The gap in r²SCAN is typically 20 to 30% too narrow, by our tests."], "caution": "Some of these results are doubtful; see the notes after them.", "values": {"conductivity_W_per_m_K": null}, "structure": {"cell": {"a": 4.444}, "sites": [["Ba", "1a", 0, 0, 0], ["Ce", "1b", 0.5, 0.5, 0.5], ["O", "3c", 0, 0.5, 0.5]], "relaxed_in": "r²SCAN", "starting_structure": "a calculated one from the Materials Project"}, "ground_state": {"method": "r²SCAN", "program": "our DFT code", "energy_above_hull_meV_per_atom": 48, "magnetic_order": "none"}, "notes_on_the_results": {"notes": ["No conductivity was calculated, since the Boltzmann equation needs every phonon to be real.", "There are imaginary modes at 10 of the 10 wavevectors that were calculated. The lowest calculated mode is 161i cm⁻¹ at R. It has 100% of its kinetic energy on O. O moves furthest. So the crystal would distort at 0 K, unless zero-point motion prevents it. Heat can make such a structure stable, which harmonic phonons can't show.", "The remaining notes are on the crystal's structure and ground state.", "The crystal lies 48 meV per atom above another structure of this formula, a measured one (COD 2106625) in space group Pnma."]}, "run_times": {"this_property": ["Our DFT code, r²SCAN single point, 10 runs: from 6 s (5 atoms, 256 k-points) to 43 s (10 atoms, 128 k-points) on 4 vCPUs (Intel Xeon), summing to 4.3 min.", "Our DFT code, r²SCAN single point, 15 runs (20 atoms, 64 k-points): 12 to 32 s each on 16 vCPUs (Intel Xeon), summing to 5.4 min.", "Our DFT code, r²SCAN DFPT permittivity and Born charges with their ground state (5 atoms, 256 k-points, 256-point k-mesh for the field's response in a reduced basis, 800-point k-mesh for the sum of the electric susceptibility): 1.7 min on 4 vCPUs (Intel Xeon).", "phonopy, phonon spectrum and thermal properties from given force constants (5 atoms): 1 s on 4 vCPUs (Intel Xeon).", "phonopy, phonon density of states from given force constants (5 atoms): 2 s on 4 vCPUs (Intel Xeon).", "Together these used 1.8 vCPU-hours."]}}